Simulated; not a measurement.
{"material": "ScSi on ZnSe(110)", "family": "semiconductors under one contact", "design": {"semiconductor": "ZnSe", "face": "(110)", "contact": "ScSi"}, "name": "ScSi on ZnSe(110)", "semiconductor": "ZnSe", "semiconductor_face": "(110)", "contact": "ScSi", "contact_structure": "CrB type", "contact_space_group": "Cmcm", "spin": "none, so any magnetic order is left out", "terminating_element": null, "segregated_element": null, "method": "Periodic cells of alternating semiconductor and contact, each with two interfaces and its own orientation of the contact, which takes the strain. The learned potential PET-MAD chose each cell's endings and arrangement. Our DFT code then relaxed all but the semiconductor's middle in r²SCAN (PAW, 480 eV). A barrier joins r²SCAN's Fermi level to the bulk's HSE06 band edges through the electrostatic potential in that middle, with spin–orbit coupling in the valence edge. It and the interface energy are means of the cell's two interfaces. The interface energy is against the bulk semiconductor and the strained contact, whose strain energy is the learned potential's, at the chemical potentials given, and against the pure element for any added atoms. A relaxation has settled once its forces are under 0.12 eV/Å and the next step promises under 0.03 eV, or once they are under 0.35 eV/Å and two steps have gained under 0.03 eV.", "check_against_measurements": {"summary": "The calculated electron barriers were compared with 84 published values, for cleanly laid metals and a few silicides on 16 semiconductors, and their difference between two semiconductors under one contact was 0.42 eV off (root mean square), or 0.38 eV without two partly finished cases. Diamond, SiC, GaN and ZnO were then set aside, as their barriers had been 0.6 to 1.2 eV off in separate checks of changing the contact, and on the other eleven it was 0.30 eV off, against 0.58 eV for predicting none, with barriers that were 0.16 eV too low on average, and nearly 0.4 eV on ZnS, ZnTe and CdTe. The difference between two contacts on one III–V crystal was worse than predicting none, and so was that between two nitrides or other such compounds on Si or Ge. On Ge, counting a later comparison, six of the seven contacts that were calculated under 0.35 eV measure 0.49 to 0.60. The ordered alloys, InAs, GaSb, AlSb, AlP, BP, BAs, BeTe, CdSe, the polar faces of CdS, compound contacts on any of these but Si and Ge, hole barriers, interface energies and the effect of changing the face are unchecked.", "properties": {"electron barrier": {"bar": "missed, with an error in a change of 0.42 eV, against a bar of 0.40 and 1.50 for predicting no change, once two partly finished cases are counted", "least_change_taken_as_resolved": "0.45 eV"}}, "failed": {"a barrier's change between two contacts on one III–V crystal": "an error in a change of 0.22 eV, against a bar of 0.40 and 0.17 for predicting no change", "a barrier's change between two nitrides or other such compounds on Si or Ge": "an error in a change of 0.36 eV, against a bar of 0.40 and 0.26 for predicting no change"}}, "notes": ["a negative interface energy may mean that the two crystals gain by reacting, or may come from a free chemical potential's being put in the middle of its range. The barrier is that of the arrangements found, and another search could give a different one", "every interface is clean and at 0 K; the search lets the outer 3 to 4 Å of each crystal mix, which for a reactive metal can take up most or all of the contact, as that may be only 11 Å thick", "the search is short and can miss the lowest arrangement, and the barriers have no image lowering or band bending", "the k-mesh is shifted to leave out the zone's centre, so states at a band's very edge aren't sampled; a negative barrier means that the Fermi level lies in the band, and its size is rough", "VASP supplied the band edges' small steps from the k-mesh to the true extrema, and the spin–orbit shift"], "caution": "Some of these results are doubtful; see the notes after them.", "electron_barrier_eV": 0.39, "hole_barrier_eV": 1.9, "hse06_band_gap_eV": 2.29, "interface_energy_J_per_m2": -0.64, "values_are": "means over the cells", "cells_without_a_result": 0, "barrier_standard_error_eV": 0.14, "barrier_standard_error_is": "from the 0.14 eV by which such a contact's cells usually scatter", "chemical_potentials_against_the_elements_eV": {"Zn": -0.85, "Se": -0.85, "Sc": -0.89, "Si": -0.89}, "cells": [{"contact_face": "(010)", "contact_strains_percent": [3.1, 0.4], "area_angstrom2": 90.8, "formula": "Sc36Se53Si24Zn47", "electron_barrier_eV": 0.39, "hole_barrier_eV": 1.9, "interface_energy_J_per_m2": -0.64, "depth_of_the_deepest_atom_whose_bonding_differs_from_the_bulks_angstrom": 4.2, "k_mesh": [4, 2, 1], "largest_force_eV_per_angstrom": 0.033, "relaxation_settled": true, "thickest_mixed_layer_angstrom": 0.0, "contact_atoms": 60, "contact_atoms_over_3.6_angstrom_from_the_semiconductors": 36, "structure_from_the_learned_potential": {"lattice_angstrom": [[8.015, 0.0, 0.0], [0.0, 11.334, 0.0], [-1.952, 2.664, 37.6]], "species": ["Si", "Si", "Si", "Si", "Si", "Si", "Sc", "Sc", "Sc", "Sc", "Sc", "Sc", "Sc", "Sc", "Sc", "Sc", "Sc", "Sc", "Se", "Se", "Se", "Zn", "Se", "Se", "Zn", "Se", "Se", "Se", "Se", "Zn", "Zn", "Zn", "Zn", "Zn", "Zn", "Se", "Zn", "Se", "Se", "Se", "Se", "Se", "Se", "Se", "Zn", "Zn", "Zn", "Zn", "Se", "Se", "Se", "Se", "Zn", "Zn", "Zn", "Zn", "Se", "Se", "Se", "Se", "Zn", "Zn", "Zn", "Zn", "Se", "Se", "Se", "Se", "Zn", "Zn", "Zn", "Zn", "Se", "Se", "Se", "Se", "Zn", "Zn", "Zn", "Zn", "Se", "Se", "Se", "Se", "Zn", "Zn", "Zn", "Zn", "Se", "Se", "Se", "Se", "Zn", "Zn", "Zn", "Zn", "Zn", "Se", "Se", "Se", "Zn", "Se", "Zn", "Zn", "Zn", "Zn", "Se", "Se", "Zn", "Se", "Se", "Zn", "Zn", "Zn", "Se", "Se", "Se", "Se", "Sc", "Sc", "Sc", "Sc", "Sc", "Sc", "Sc", "Sc", "Sc", "Sc", "Sc", "Sc", "Si", "Si", "Si", "Si", "Si", "Si", "Si", "Si", "Si", "Si", "Si", "Si", "Sc", "Sc", "Sc", "Sc", "Sc", "Sc", "Sc", "Sc", "Sc", "Sc", "Sc", "Sc", "Si", "Si", "Si", "Si", "Si", "Si"], "cartesian_positions_angstrom": [[6.07, 4.599, -15.654], [2.067, 4.602, -15.652], [6.074, 8.406, -15.561], [6.068, 0.823, -15.57], [2.062, 0.825, -15.573], [2.056, 8.403, -15.558], [0.06, 6.494, -15.153], [4.068, 2.716, -15.148], [0.061, 2.705, -15.144], [0.058, 10.285, -15.025], [4.064, 10.278, -15.013], [4.071, 6.521, -15.025], [6.025, 4.544, -12.94], [2.128, 4.56, -12.918], [6.061, 0.89, -12.789], [2.063, 0.893, -12.791], [6.118, 8.33, -12.77], [2.001, 8.329, -12.76], [0.055, 6.328, -12.545], [4.065, 2.699, -12.521], [0.059, 2.784, -12.495], [4.082, 6.412, -12.39], [0.05, 10.257, -12.27], [4.053, 10.229, -12.257], [3.924, 5.442, -10.197], [5.886, 7.302, -10.116], [2.1, 7.337, -10.064], [6.053, 1.318, -10.001], [2.031, 1.318, -9.998], [8.011, 6.154, -9.788], [4.043, 11.359, -9.782], [0.036, 11.352, -9.737], [6.026, 2.85, -8.024], [2.004, 2.85, -8.02], [5.976, 8.482, -7.986], [8.019, 4.316, -8.134], [2.033, 8.51, -7.956], [4.01, 4.249, -8.072], [8.007, 9.821, -7.936], [4.015, 9.879, -7.935], [6.011, 7.084, -6.011], [6.011, 1.417, -6.011], [2.004, 7.084, -6.011], [2.004, 1.417, -6.011], [0.0, 0.0, -6.011], [0.0, 5.667, -6.011], [4.007, 0.0, -6.011], [4.007, 5.667, -6.011], [0.0, 9.918, -4.007], [0.0, 4.25, -4.007], [4.007, 9.918, -4.007], [4.007, 4.25, -4.007], [2.004, 2.834, -4.007], [2.004, 8.501, -4.007], [6.011, 2.834, -4.007], [6.011, 8.501, -4.007], [2.004, 1.417, -2.004], [2.004, 7.084, -2.004], [6.011, 1.417, -2.004], [6.011, 7.084, -2.004], [4.007, 5.667, -2.004], [4.007, 0.0, -2.004], [0.0, 5.667, -2.004], [0.0, 0.0, -2.004], [4.007, 4.25, 0.0], [4.007, 9.918, 0.0], [0.0, 4.25, 0.0], [0.0, 9.918, 0.0], [6.011, 8.501, 0.0], [6.011, 2.834, 0.0], [2.004, 8.501, 0.0], [2.004, 2.834, 0.0], [6.011, 7.084, 2.004], [6.011, 1.417, 2.004], [2.004, 7.084, 2.004], [2.004, 1.417, 2.004], [0.0, 0.0, 2.004], [0.0, 5.667, 2.004], [4.007, 0.0, 2.004], [4.007, 5.667, 2.004], [0.0, 9.918, 4.007], [0.0, 4.25, 4.007], [4.007, 9.918, 4.007], [4.007, 4.25, 4.007], [2.004, 2.834, 4.007], [2.004, 8.501, 4.007], [6.011, 2.834, 4.007], [6.011, 8.501, 4.007], [2.004, 1.417, 6.011], [2.004, 7.084, 6.011], [6.011, 1.417, 6.011], [6.011, 7.084, 6.011], [4.007, 5.667, 6.011], [4.007, 0.0, 6.011], [0.0, 5.667, 6.011], [0.0, 0.0, 6.011], [2.091, 3.03, 7.752], [0.021, 9.858, 7.979], [4.067, 9.802, 8.012], [-0.009, 4.309, 8.013], [5.894, 3.012, 7.886], [3.97, 4.454, 8.185], [2.002, 8.424, 8.063], [6.084, 8.373, 8.083], [0.012, 0.179, 9.671], [4.235, 11.482, 9.687], [2.124, 1.386, 9.77], [6.127, 1.603, 9.907], [0.132, 5.518, 10.166], [6.243, 7.178, 10.276], [1.951, 7.426, 10.332], [2.07, 3.744, 10.469], [0.098, 7.253, 12.085], [0.153, 3.812, 12.129], [0.108, 10.943, 12.217], [4.128, 10.972, 12.264], [4.172, 3.532, 12.281], [4.132, 7.357, 12.619], [5.989, 5.463, 12.606], [2.267, 5.486, 12.634], [6.174, 1.68, 12.666], [2.104, 1.636, 12.668], [2.132, 9.106, 12.692], [6.106, 9.105, 12.728], [0.116, 7.257, 14.843], [0.117, 3.488, 14.851], [0.114, 11.07, 14.926], [4.123, 11.065, 14.96], [4.119, 3.494, 14.958], [4.123, 7.28, 15.128], [2.119, 1.606, 15.429], [6.128, 1.61, 15.437], [2.101, 9.176, 15.465], [6.132, 5.384, 15.453], [6.143, 9.178, 15.468], [2.111, 5.381, 15.455], [2.109, 3.491, 17.029], [6.134, 3.492, 17.029], [2.083, 7.272, 17.056], [6.162, 7.273, 17.054], [2.111, 11.067, 17.05], [6.132, 11.067, 17.051], [0.115, 5.366, 17.627], [4.123, 5.368, 17.661], [0.115, 9.177, 17.657], [4.121, 9.184, 17.674], [0.115, 1.616, 17.66], [4.122, 1.61, 17.669], [2.118, 3.472, 19.801], [6.123, 3.474, 19.799], [2.118, 7.286, 19.796], [6.124, 7.278, 19.783], [2.118, 11.067, 19.826], [6.123, 11.069, 19.809], [0.114, 5.371, 20.38], [4.122, 5.37, 20.384], [0.125, 9.185, 20.412], [4.111, 9.183, 20.411], [0.112, 1.604, 20.442], [4.121, 1.605, 20.442]]}, "structure_relaxed_in_r2scan": {"lattice_angstrom": [[8.015, 0.0, 0.0], [0.0, 11.334, 0.0], [-1.937, 2.659, 37.644]], "species": ["Si", "Si", "Si", "Si", "Si", "Si", "Sc", "Sc", "Sc", "Sc", "Sc", "Sc", "Sc", "Sc", "Sc", "Sc", "Sc", "Sc", "Se", "Se", "Se", "Zn", "Se", "Se", "Zn", "Se", "Se", "Se", "Se", "Zn", "Zn", "Zn", "Zn", "Zn", "Zn", "Se", "Zn", "Se", "Se", "Se", "Se", "Se", "Se", "Se", "Zn", "Zn", "Zn", "Zn", "Se", "Se", "Se", "Se", "Zn", "Zn", "Zn", "Zn", "Se", "Se", "Se", "Se", "Zn", "Zn", "Zn", "Zn", "Se", "Se", "Se", "Se", "Zn", "Zn", "Zn", "Zn", "Se", "Se", "Se", "Se", "Zn", "Zn", "Zn", "Zn", "Se", "Se", "Se", "Se", "Zn", "Zn", "Zn", "Zn", "Se", "Se", "Se", "Se", "Zn", "Zn", "Zn", "Zn", "Zn", "Se", "Se", "Se", "Zn", "Se", "Zn", "Zn", "Zn", "Zn", "Se", "Se", "Zn", "Se", "Se", "Zn", "Zn", "Zn", "Se", "Se", "Se", "Se", "Sc", "Sc", "Sc", "Sc", "Sc", "Sc", "Sc", "Sc", "Sc", "Sc", "Sc", "Sc", "Si", "Si", "Si", "Si", "Si", "Si", "Si", "Si", "Si", "Si", "Si", "Si", "Sc", "Sc", "Sc", "Sc", "Sc", "Sc", "Sc", "Sc", "Sc", "Sc", "Sc", "Sc", "Si", "Si", "Si", "Si", "Si", "Si"], "cartesian_positions_angstrom": [[6.059, 4.595, -15.67], [2.06, 4.596, -15.668], [6.067, 8.396, -15.573], [6.058, 0.815, -15.568], [2.057, 0.817, -15.571], [2.046, 8.394, -15.574], [0.05, 6.493, -15.192], [4.059, 2.734, -15.16], [0.052, 2.704, -15.17], [0.051, 10.264, -15.063], [4.056, 10.263, -15.038], [4.061, 6.498, -15.099], [6.025, 4.538, -12.941], [2.097, 4.54, -12.924], [6.033, 0.89, -12.81], [2.074, 0.892, -12.812], [6.12, 8.318, -12.764], [1.977, 8.316, -12.754], [0.046, 6.347, -12.568], [4.056, 2.682, -12.517], [0.048, 2.768, -12.518], [4.058, 6.393, -12.51], [0.044, 10.244, -12.282], [4.049, 10.207, -12.249], [3.971, 5.504, -10.241], [5.903, 7.282, -10.072], [2.107, 7.305, -10.039], [6.05, 1.298, -9.977], [2.024, 1.297, -9.977], [8.017, 6.174, -9.741], [4.038, 11.337, -9.833], [0.031, 11.33, -9.764], [6.011, 2.85, -8.038], [2.019, 2.849, -8.037], [5.978, 8.488, -7.989], [8.021, 4.301, -8.115], [2.042, 8.51, -7.968], [4.012, 4.267, -8.086], [8.014, 9.826, -7.918], [4.018, 9.888, -7.929], [6.011, 7.084, -6.011], [6.011, 1.417, -6.011], [2.004, 7.084, -6.011], [2.004, 1.417, -6.011], [0.0, 0.0, -6.011], [0.0, 5.667, -6.011], [4.007, 0.0, -6.011], [4.007, 5.667, -6.011], [0.0, 9.918, -4.007], [0.0, 4.25, -4.007], [4.007, 9.918, -4.007], [4.007, 4.25, -4.007], [2.004, 2.834, -4.007], [2.004, 8.501, -4.007], [6.011, 2.834, -4.007], [6.011, 8.501, -4.007], [2.004, 1.417, -2.004], [2.004, 7.084, -2.004], [6.011, 1.417, -2.004], [6.011, 7.084, -2.004], [4.007, 5.667, -2.004], [4.007, 0.0, -2.004], [0.0, 5.667, -2.004], [0.0, 0.0, -2.004], [4.007, 4.25, 0.0], [4.007, 9.918, 0.0], [0.0, 4.25, 0.0], [0.0, 9.918, 0.0], [6.011, 8.501, 0.0], [6.011, 2.834, 0.0], [2.004, 8.501, 0.0], [2.004, 2.834, 0.0], [6.011, 7.084, 2.004], [6.011, 1.417, 2.004], [2.004, 7.084, 2.004], [2.004, 1.417, 2.004], [0.0, 0.0, 2.004], [0.0, 5.667, 2.004], [4.007, 0.0, 2.004], [4.007, 5.667, 2.004], [0.0, 9.918, 4.007], [0.0, 4.25, 4.007], [4.007, 9.918, 4.007], [4.007, 4.25, 4.007], [2.004, 2.834, 4.007], [2.004, 8.501, 4.007], [6.011, 2.834, 4.007], [6.011, 8.501, 4.007], [2.004, 1.417, 6.011], [2.004, 7.084, 6.011], [6.011, 1.417, 6.011], [6.011, 7.084, 6.011], [4.007, 5.667, 6.011], [4.007, 0.0, 6.011], [0.0, 5.667, 6.011], [0.0, 0.0, 6.011], [2.064, 3.024, 7.78], [0.04, 9.881, 7.972], [4.06, 9.802, 7.991], [-0.027, 4.312, 8.003], [5.891, 3.012, 7.902], [3.962, 4.445, 8.157], [1.998, 8.413, 8.099], [6.106, 8.395, 8.09], [0.017, 0.186, 9.704], [4.218, 11.478, 9.681], [2.126, 1.407, 9.771], [6.113, 1.58, 9.888], [0.017, 5.472, 10.213], [6.213, 7.294, 10.277], [1.938, 7.376, 10.332], [2.084, 3.775, 10.512], [0.083, 7.28, 12.059], [0.102, 3.801, 12.118], [0.111, 10.921, 12.214], [4.114, 10.98, 12.275], [4.176, 3.52, 12.287], [4.126, 7.308, 12.629], [5.988, 5.439, 12.664], [2.241, 5.468, 12.662], [6.142, 1.656, 12.679], [2.105, 1.624, 12.696], [2.158, 9.101, 12.695], [6.078, 9.103, 12.721], [0.116, 7.238, 14.861], [0.126, 3.46, 14.872], [0.116, 11.083, 14.95], [4.128, 11.062, 14.994], [4.13, 3.47, 14.981], [4.134, 7.269, 15.14], [2.122, 1.596, 15.442], [6.139, 1.599, 15.447], [2.099, 9.171, 15.464], [6.149, 5.364, 15.464], [6.154, 9.174, 15.466], [2.115, 5.364, 15.465], [2.123, 3.48, 17.073], [6.136, 3.482, 17.069], [2.093, 7.261, 17.076], [6.161, 7.265, 17.085], [2.12, 11.054, 17.087], [6.134, 11.057, 17.092], [0.118, 5.358, 17.624], [4.128, 5.363, 17.651], [0.12, 9.168, 17.643], [4.126, 9.177, 17.66], [0.122, 1.608, 17.653], [4.129, 1.6, 17.667], [2.121, 3.465, 19.859], [6.129, 3.462, 19.854], [2.118, 7.266, 19.826], [6.134, 7.259, 19.82], [2.121, 11.054, 19.865], [6.131, 11.058, 19.857], [0.116, 5.359, 20.381], [4.129, 5.359, 20.386], [0.126, 9.164, 20.4], [4.12, 9.165, 20.401], [0.119, 1.594, 20.449], [4.124, 1.594, 20.454]]}}], "notes_on_the_results": {"notes": ["in cell 1 the two interfaces together are rich in the semiconductor's anions, as the search could choose among a face's endings and add atoms; a real contact with fewer to draw on could have another barrier", "the chemical potentials given are in the middle of the range that the two crystals allow; the search could add or remove atoms at those, as if from a reservoir, and the interface energy includes what that gained; had the two crystals been their only source, with pure elements left over, the same cells would give about 0.8 J/m², or less if those elements reacted in turn", "the calculated gap is 0.2 to 0.4 eV narrower than the measured one"]}, "run_times": ["structure search with the learned potential PET-MAD, 2 runs (160 to 163 atoms): 618 to 682 s each on 16 vCPUs (AMD EPYC).", "r²SCAN relaxation in our DFT code (160 atoms): 269 s on 16 vCPUs (AMD EPYC).", "r²SCAN single point in our DFT code (160 atoms): 1,083 s on 16 vCPUs (Intel Xeon)."]}